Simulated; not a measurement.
{"formula": "Ra2PoO4", "space_group": "I4/mmm", "property": "orbital make-up of the electronic states", "method": {"name": "r²SCAN, with Löwdin's projections of the states", "program": "our DFT code", "known_error": "In our tests on 61 crystals, our DFT code and VASP agreed within 0.05 eV on a centre and 1 point on a share nine times in ten, but another choice of orbitals often changes a share by 10 to 60% of itself, and typically moves a centre by 0.1 eV, or by 0.3 for an early metal's d and 0.7 for a metal's p."}, "notes": ["Our DFT code projects the states on free atoms' orbitals, made orthogonal by Löwdin's method, and our own script averages over energy, so counts and shares are approximate.", "A shell's centre is the mean energy of the middle 80% of its filled states, over all its element's atoms, and its marks are the means around their 10% and 90% points. Its count includes its share of the bonds, so a formally empty shell has one too.", "What a shell has below the lowest energy that is counted, as in the 2s bands of N, O and F, is left out, so its count can be short.", "Energies are from the valence-band top, and states are counted down to −12 eV. A shell may have gaps between its marks, so its centre is a mean and needn't be a level. Weight in a distant band can pull a mark far out, and the centre too.", "The shares of the highest filled and the lowest empty state are means over any states that are degenerate with them. Those within 0.3 eV can differ, since a flatter band nearby can outweigh that state.", "The rest of the states lies in shells that aren't named, such as most elements' outer s, or in no orbital, as between the atoms. Most metals' empty p shells aren't projected on, so their neighbours' counts and shares take in part of that weight.", "The empty d shell of Ra is projected on for the shares, and not for the counts.", "The d shell of Ra is wide enough to take in part of the neighbours' states, so its weight in the filled states can be too high.", "These states are calculated without spin–orbit coupling, which would split Po 6p, and could mix or swap the make-up of the band edges.", "The remaining notes are on the crystal's structure and ground state.", "Rough estimates, from structures that learned potentials relaxed, put some other structures of this formula higher, and DFT didn't calculate them.", "Nearly all the compounds of Po and Ra from which the hull is built are copies of like elements' compounds, so a missing competing phase is likelier than usual.", "The ground state's two gaps alone don't show whether spin–orbit coupling has inverted the bands.", "Without spin–orbit coupling, the gap in r²SCAN of a compound of Pb, Bi or Po can be far wider than the real one, as it is in PbTe and Bi₂Te₃.", "With spin–orbit coupling a gap in r²SCAN is usually too narrow, unless the bands are inverted, so it needn't be nearer the real one than the gap without."], "structure": {"cell": {"a": 4.442, "c": 13.953}, "sites": [["Ra", "4e", 0, 0, 0.3528], ["Po", "2a", 0, 0, 0], ["O", "4c", 0, 0.5, 0], ["O", "4e", 0, 0, 0.1626]], "relaxed_in": "r²SCAN", "starting_structure": "a guess, made by putting other elements into another crystal's structure, with its cell estimated from like compounds, by learned potentials and a fit to DFT's volumes"}, "values": {"filled_shells": {"Po 6p": {"electrons_per_atom": 1.7, "centre_eV": -5.96, "lower_mark_eV": -7.9, "upper_mark_eV": -3.5}, "O 2p": {"electrons_per_atom": 5.1, "centre_eV": -3.55, "lower_mark_eV": -5.9, "upper_mark_eV": -2.3}}, "shares_within_0.3_eV_of_the_valence_band_top_percent": {"O 2p": 64, "Po 6p": 8, "Ra 6d": 3, "the rest": 25}, "shares_within_0.3_eV_of_the_conduction_band_bottom_percent": {"Po 6p": 44, "Ra 6d": 28, "O 2p": 8, "the rest": 20}, "shares_of_the_highest_filled_state_percent": {"O 2p": 73, "Ra 6d": 2, "the rest": 26}, "shares_of_the_lowest_empty_state_percent": {"Po 6p": 47, "Ra 6d": 31, "O 2p": 1, "the rest": 21}}, "ground_state": {"method": "r²SCAN", "program": "our DFT code", "energy_above_hull_meV_per_atom": 0, "magnetic_order": "none"}, "run_times": {"this_property": ["Our DFT code, r²SCAN single point with density of states, 2 runs (7 atoms, 7×7×7 k-mesh, 13×13×13 k-mesh for the density of states): 12 to 17 s each on 16 vCPUs (Intel Xeon).", "Of these, the runs added for the analysis of the shells (methods run: r²SCAN) used 3.2 vCPU-minutes.", "Of these, the runs added for the analysis of the band edges (methods run: r²SCAN) used 4.5 vCPU-minutes.", "A calculation may also rest on runs that weren't added for it."]}}